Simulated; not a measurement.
{"formula": "BN", "space_group": "P6_3/mmc", "property": "point defect", "of": {"defect": "Re on B's site"}, "method": {"name": "HSE06 supercell at one k-point, with the atoms relaxed from where r²SCAN+rVV10 left them after a search in PBEsol, and corrected for its size, with r²SCAN+rVV10's changes of energy in a larger supercell of 200 atoms", "program": "VASP 6.6.1, with our DFT code for the band gap and the permittivities, and pydefect 0.10.1 for the correction", "known_error": "Twelve levels of V to Ni in five semiconductors, none an oxide or halide, lay 0.2 eV too near the valence band on average and up to 0.75; those tests had no larger supercell, no relaxation in the hybrid and no 4d or 5d guest. This method failed a later check on impurities of many sorts, though it would have passed without the cases in Ge. It missed 11 of 52 measured levels, and we allowed at most a fifth. With each missed one put at a band edge, it was off by 17% of the gap on average, and a guess of mid-gap by 24%. That leaves out 54 more, which it hadn't settled or hadn't been run for. Of the 33 in hosts other than Ge it missed 2, and was off by 9%, against that guess's 24%."}, "notes": ["Charges from +4 to −4 were calculated, in a supercell of 96 atoms whose images lie 9.9 Å apart. There, at one mean-value k-point, away from Γ, VASP relaxed 29 defect structures with PBEsol, and then, with r²SCAN+rVV10, the best at each charge that the defect held. A relaxation stops, often at its first step in the second functional, once it is predicted to gain under 4 meV more in the first or 8 meV in the second, and that gain is counted. One that runs out of steps may have up to 50 meV left. The size correction (after Kumagai and Oba) uses a static permittivity of 3.2 to 6.3 by axis.", "Spin–orbit coupling is left out, though it is strong in the 5d shell of Re, so any level or spin that involves that shell is less sure.", "The remaining notes are on the crystal's structure and ground state.", "The gap in r²SCAN+rVV10 is typically 20 to 30% too narrow, by our tests."], "caution": "Some of these results are doubtful; see the notes after them.", "values": {"stable_charges": null, "transition_levels": null}, "structure": {"cell": {"a": 2.501, "c": 6.526}, "sites": [["B", "2c", "1/3", "2/3", 0.25], ["N", "2d", "1/3", "2/3", 0.75]], "relaxed_in": "r²SCAN+rVV10", "starting_structure": "a measured one from the Crystallography Open Database"}, "ground_state": {"method": "r²SCAN+rVV10", "program": "our DFT code", "energy_above_hull_meV_per_atom": 0, "magnetic_order": "none"}, "notes_on_the_results": {"notes": ["VASP then relaxed the perfect cell and nine of the defect's structures in HSE06, on the same lattice but without dispersion forces. The perfect cell's atoms hardly moved. The valence-band top is the perfect cell's highest level, moved by r²SCAN's step from its k-point to the true top, and the gap of 5.5 eV is HSE06's by our DFT code.", "With r²SCAN+rVV10, VASP also relaxed the states that are stable or nearly so in a larger supercell, of 200 atoms whose images lie 12.5 Å apart, and corrected them likewise. That changed their energies by −0.05 eV at +2, −0.02 eV at +1, −0.03 eV at 0, −0.12 eV at −1, −0.06 eV at −2 and −0.14 eV at −3. HSE06 wasn't run in that cell, and its energies at those charges are given the same changes.", "Its levels in HSE06 aren't settled, since not every run finished soundly.", "Counting from the valence-band top, the study from r²SCAN+rVV10's energies, in the same gap, has (+2/+1) at 1.15 eV; (+1/0) at 2.26 eV; (0/−1) at 3.96 eV; (−1/−2) at 5.10 eV; (−2/−3) at 5.32 eV.", "These further numbers aren't settled. HSE06 has only a state at a charge of +4, and so no level.", "This defect has settled charges or levels only in r²SCAN+rVV10, so no other functional confirms them.", "Across a series of dopants on B's site in this crystal, r²SCAN+rVV10, HSE06 and DD-RSH-CAM mostly agree on the trend of the levels that all three give as values. Among 12 dopants, 66 pairs of those levels have the same charges and lie at least 5% of the gap apart in some functional, and all three put 54 of these pairs in the same order. That leaves out any level that one of them doesn't settle, on which they may agree less. On whether a dopant can turn positive, negative, both or neither anywhere in the gap, they agree for 9 of the 9 whose stable charges all three give."]}, "run_times": {"this_property": ["Our DFT code, r²SCAN single point, 2 runs (4 atoms): 3 s (324 k-points) and 7 s (1,350 k-points) on 4 vCPUs.", "Our DFT code, r²SCAN single point with band energies, 4 runs (4 atoms): from 2 s (720 k-points, bands at 4 k-points) to 4 s (324 k-points, bands at 140 k-points) on 4 vCPUs, summing to 12 s.", "Our DFT code, HSE06 single point with band energies (4 atoms, 192 k-points, bands at 6 k-points): 12 s on 16 vCPUs (AMD EPYC).", "Our DFT code, r²SCAN DFPT Γ-point phonons, permittivity and Born charges with their ground state (4 atoms, 324 k-points, further k-points of its own for the field's response): 8 s on 4 vCPUs (Intel Xeon 6975P-C).", "pydefect, finite-size charge corrections, 41 runs: 2 to 4 s each on 4 vCPUs (AMD EPYC), summing to 1.8 min.", "Its runs, timed or not, include those on the perfect crystal, and the semilocal search for the defect's structures."]}}